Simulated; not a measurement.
{"formula": "NbCoGa2", "space_group": "P4/mmm", "property": "altermagnetism and spin splitting", "method": {"name": "r²SCAN", "program": "dft", "known_error": "Its classing of a given order agreed with a second analysis for all 137 antiferromagnets in our tests, so it is as sure as the calculated order and structure."}, "notes": ["The remaining notes are on the crystal's structure and ground state.", "r²SCAN puts the magnetic metals Cr, Fe and Co too low in energy beside many of their compounds, so one that has been made can seem unstable, most of all where that element is among its competing phases.", "r²SCAN can give a metal moments that are too large, or that the real one lacks, and can choose the wrong order."], "structure": {"cell": {"a": 2.888, "c": 6.697}, "sites": [["Nb", "1a", 0, 0, 0], ["Co", "1b", 0, 0, 0.5], ["Ga", "2h", 0.5, 0.5, 0.2931]], "relaxed_in": "r²SCAN", "starting_structure": "a calculated one from the Alexandria database"}, "values": {"is_altermagnet": false, "largest_spin_moment_within_a_sphere_μB": 0.89}, "ground_state": {"method": "r²SCAN", "program": "dft", "energy_above_hull_meV_per_atom": 91, "magnetic_order": "antiferromagnetic"}, "notes_on_the_results": {"notes": ["In the calculated order, spins are parallel out to 6.46 Å, and opposed in all of the Co–Co pairs at 6.70 Å and in all at 7.29 Å. The real crystal's pattern can be another.", "It isn't an altermagnet, since a translation takes one spin's atoms to the other's, which makes the two spins' bands the same at every k-point. None of the orders that were searched is one."]}}